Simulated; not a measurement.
{"formula": "MoCr4Ga", "space_group": "F-43m", "property": "orbital make-up of the electronic states", "method": {"name": "r²SCAN, with Löwdin's projections of the states", "program": "our DFT code", "known_error": "In our tests on 61 crystals, our DFT code and VASP agreed within 0.05 eV on a centre and 1 point on a share nine times in ten, but another choice of orbitals often changes a share by 10 to 60% of itself, and typically moves a centre by 0.1 eV, or by 0.3 for an early metal's d and 0.7 for a metal's p."}, "notes": ["Our DFT code projects the states on free atoms' orbitals, made orthogonal by Löwdin's method, and our own script averages over energy, so counts and shares are approximate.", "A shell's centre is the mean energy of the middle 80% of its filled states, over all its element's atoms, and its marks are the means around their 10% and 90% points. Its count includes its share of the bonds, so a formally empty shell has one too.", "Energies are from the Fermi level, and states are counted down to −17 eV. A shell may have gaps between its marks, so its centre is a mean and needn't be a level. Weight in a distant band can pull a mark far out, and the centre too.", "Densities of states are of both spins, and are converged to about 5%, except beside narrow peaks and in dips. Those at the Fermi level are averaged over about 0.1 eV, so beside a steep edge they take in its tail.", "The rest of the states lies in shells that aren't named, such as most elements' outer s, or in no orbital, as between the atoms. Most metals' empty p shells aren't projected on, so their neighbours' counts and shares take in part of that weight.", "The remaining notes are on the crystal's structure and ground state.", "r²SCAN puts the magnetic metals Cr, Fe and Co too low in energy beside many of their compounds, so one that has been made can seem unstable, most of all where that element is among its competing phases."], "values": {"filled_shells": {"Mo 4d": {"electrons_per_atom": 5.3, "centre_eV": -2.59, "lower_mark_eV": -4.7, "upper_mark_eV": -1.0}, "Cr 3d": {"electrons_per_atom": 5.2, "centre_eV": -2.34, "lower_mark_eV": -4.3, "upper_mark_eV": -0.8}, "Ga 4s": {"electrons_per_atom": 1.0, "centre_eV": -7.96, "lower_mark_eV": -8.9, "upper_mark_eV": -4.4}, "Ga 4p": {"electrons_per_atom": 2.4, "centre_eV": -3.87, "lower_mark_eV": -5.7, "upper_mark_eV": -1.7}}, "states_at_the_fermi_level_per_eV_per_atom": 0.56, "mean_states_per_eV_per_atom_in_ranges_from_the_fermi_level": {"−1.5 to 0 eV": 0.82, "−0.3 to 0 eV": 0.55, "0 to 0.3 eV": 0.61, "0 to 1.5 eV": 1.13}, "shares_at_the_fermi_level_percent": {"Cr 3d": 81, "Mo 4d": 11, "Ga 4p": 3, "the rest": 6}, "states_at_the_fermi_level_per_eV_per_atom_of_its_element": {"Mo 4d": 0.35, "Cr 3d": 0.67, "Ga 4s": 0.016, "Ga 4p": 0.088}}, "structure": {"cell": {"a": 6.716}, "sites": [["Mo", "4a", 0, 0, 0], ["Cr", "16e", 0.6247, 0.6247, 0.6247], ["Ga", "4c", 0.25, 0.25, 0.25]], "relaxed_in": "r²SCAN", "starting_structure": "a calculated one from the Alexandria database"}, "ground_state": {"method": "r²SCAN", "program": "our DFT code", "energy_above_hull_meV_per_atom": 293, "magnetic_order": "none"}, "notes_on_the_results": {"notes": ["Within 1.5 eV of the Fermi level the density of states, per eV and atom and averaged over about 0.1 eV, is highest (2.08) at −0.95 eV. It stays above half of that from −1.18 to −0.83 eV. Within 1.5 eV of the Fermi level it is lowest (0.21) at −0.60 eV."]}, "run_times": {"this_property": ["Our DFT code, r²SCAN single point with density of states (6 atoms, 9×9×9 k-mesh, 17×17×17 k-mesh for the density of states): 37 s on 4 vCPUs (Intel Xeon)."]}}